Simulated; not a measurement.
{"formula": "Ba2BiSbO6", "space_group": "R-3", "property": "point defect", "of": {"defect": "F on O's site"}, "method": {"name": "r²SCAN supercell at one k-point, searched from several starting structures in PBEsol, relaxed in VASP, given its energies by single points in our DFT code, corrected for its size, and set against HSE06's band edges", "program": "VASP 6.6.1 for the supercells' structures, with our DFT code for their energies, our DFT code for the band edges and the permittivity, and pydefect 0.10.1 for the correction", "known_error": "Twenty donors' levels were 0.15 eV from measured ones on average, but the seven deeper than 0.1 eV were 0.4 off and the worst 1.4; formation energies were 0.5 eV off for Schottky and Frenkel pairs, nearly all in halides, and a like calculation of neutral oxygen vacancies was 0.8 eV off. All those tests but the oxygen vacancies' had VASP's energies for the supercells, and not our DFT code's. The cells weren't relaxed again in our DFT code, which would usually change the energies only slightly. A capture's relaxation and emission peak are more sensitive to that."}, "notes": ["Charges from +1 to −1 were calculated, in a supercell of 60 atoms whose images lie 10.4 Å apart. There, at one mean-value k-point, away from Γ, VASP relaxed twelve defect structures with PBEsol, and then, with r²SCAN, the best at each charge that the defect held. A relaxation stops, often at its first step in the second functional, once it is predicted to gain under 4 meV more in the first or 8 meV in the second, and that gain is counted. One that runs out of steps may have up to 50 meV left. The size correction (after Kumagai and Oba) uses a static permittivity of 29 to 35 by axis.", "Only the nearest neighbours are listed, so longer bonds may be left out. In such a compound of Bi, HSE06's gap may be too wide as well as too narrow, and the levels' depths err with it. The edges' error also passes into the formation energies of charged states, and of those with a shallow or localised carrier.", "The remaining notes are on the crystal's structure and ground state.", "With spin–orbit coupling a gap in r²SCAN is usually too narrow, so it needn't be nearer the real one than the gap without."], "structure": {"cell": {"a": 6.08, "c": 14.73}, "sites": [["Ba", "6c", 0, 0, 0.251], ["Bi", "3a", 0, 0, 0], ["Sb", "3b", 0, 0, 0.5], ["O", "18f", 0.027, 0.4679, 0.2448]], "relaxed_in": "r²SCAN", "starting_structure": "a measured one from the Crystallography Open Database"}, "values": {"host_band_gap_eV": 2.87, "stable_charges": [1, -1], "transition_levels": [{"charges": "+1/-1", "above_valence_band_eV": 2.31, "below_conduction_band_eV": 0.56}], "formation_energy_with_fermi_level_at_valence_band_top_eV": {"+1": -0.58, "0": 2.21, "-1": 4.04}, "formation_energy_with_fermi_level_in_mid_gap_eV": 0.85, "growth_for_these_energies": {"favours_the_defect": "most", "chemical_potentials_from_elements_at_0_K_eV": {"F": -4.07, "O": -2.14}, "in_equilibrium_with": ["elemental Bi", "solid BaSb₂O₆ from the Materials Project", "solid BaF₂ from the Materials Project"]}, "capture_of_a_carrier": {"charge_before": -1, "captures": "hole", "zero_phonon_line_eV": 1.83, "relaxation_energy_eV": 1.11, "mean_phonon_energy_meV": 47, "huang_rhys_factor": 23.7, "classical_barrier_to_nonradiative_capture_eV": 0.11, "emission_peak_if_radiative_eV": 0.71, "emission_width_at_300_K_eV": 0.64}}, "ground_state": {"method": "r²SCAN", "program": "our DFT code", "energy_above_hull_meV_per_atom": 0, "magnetic_order": "none"}, "notes_on_the_results": {"notes": ["Aligned by the mean electrostatic potential, HSE06's valence-band top lies 0.41 eV below r²SCAN's, and its conduction-band bottom 0.14 eV above r²SCAN's, whose gap is 2.31 eV with the supercell's settings. These values leave out spin–orbit coupling, which narrows the ground state's gap by 0.27 eV. Unless it is said below, a deep level stays put while those edges move, so its depth changes by that edge's shift.", "The formation energies and levels are from single points in our DFT code with r²SCAN, at the same k-point, on the structures that VASP relaxed: the perfect cell's and the defect's at charges of +1, 0 and −1. The elements' energies are our DFT code's too, as the chemical potentials are. The structures, the spins, the orbitals that decide which states count and the relaxation that follows a capture are VASP's. So are r²SCAN's own gap and band edges above.", "The level (+1/−1) takes more than one electron at once (negative U), and there the charge 0 lies 0.48 eV higher.", "At a charge of +1, it has 1 Sb at 2.11 Å, 1 Bi at 2.52 Å and 2 Ba at 2.73 to 3.05 Å, where O had 1 Sb at 2.00 Å, 1 Bi at 2.32 Å and 2 Ba at 2.77 to 3.07 Å. At a charge of −1, it has 1 Bi at 2.31 Å, 2 Ba at 2.53 to 2.58 Å, 1 Sb at 2.66 Å and 1 O at 2.73 Å, where O had 1 Sb at 2.00 Å, 1 Bi at 2.32 Å and 1 Ba at 2.77 Å, and lies 1.1 Å off the site.", "At a charge of −1 the defect can capture a hole from the valence-band top, which frees 1.83 eV. The atoms then move, by 5.8 amu^½ Å in mass-weighted distance, and give 1.11 eV to phonons, so the emission peaks at 0.71 eV. Of that relaxation, 0.29 eV is the correction for the cell's size, mostly for the ions' polarisation beyond it. The motion and its forces are only those within the cell. By the forces that set off that motion, the phonons' mean energy is 47 meV, and so the Huang–Rhys factor is 24. That makes the band 0.54 eV wide at half its height in the cold, and 0.64 eV at 300 K. The two states' parabolas cross 0.11 eV up, which is the classical barrier to capture without light. Any error in HSE06's gap passes into these energies. This capture is at the level (0/−1), 1.83 eV above the valence-band top and 1.04 eV below the conduction-band bottom. That isn't among the levels above, since the state at a charge of 0 misses being stable by 0.48 eV where it comes nearest. In that state, with one unpaired electron, it has 1 Sb at 2.34 Å, 1 Bi at 2.37 Å and 3 Ba at 2.66 to 3.14 Å, where O had 1 Sb at 2.00 Å, 1 Bi at 2.32 Å and 3 Ba at 2.77 to 3.07 Å, and lies 0.3 Å off the site. Stiff modes rule the phonons' mean energy, so the Huang–Rhys factor is a lower bound. In our tests in GaN, this method's emission peaks were 0.15 to 0.9 eV too low.", "F₂ and O₂ are taken as no richer than at 1000 K and 1 bar, and all else is at 0 K. With the Fermi level less than 0.58 eV above the valence-band top its energy is below zero, so it would form until it had pushed the Fermi level back.", "The remaining notes are on the crystal's structure and ground state.", "Without spin–orbit coupling, a wide gap in r²SCAN of an oxide of Bi is typically within about 10% of the measured edge of absorption."]}, "run_times": {"this_property": ["Our DFT code, r²SCAN single point (10 atoms, 4×4×4 k-mesh): 6 s on 4 vCPUs (AMD EPYC).", "Our DFT code, HSE06 single point with band energies (10 atoms, 4×4×4 k-mesh, bands at 2 k-points): 34 s on 16 vCPUs (AMD EPYC).", "Our DFT code, r²SCAN single point with band energies (10 atoms, 5×5×5 k-mesh, bands at 4 k-points): 9 s on 4 vCPUs (AMD EPYC).", "Our DFT code, r²SCAN DFPT Γ-point phonons, permittivity and Born charges with their ground state (10 atoms, 4×4×4 k-mesh, further k-points of its own for the field's response): 26 s on 16 vCPUs (AMD EPYC).", "pydefect, finite-size charge corrections, 13 runs: 2 to 3 s each on 4 vCPUs (AMD EPYC), summing to 27 s.", "Our DFT code, r²SCAN single point, 4 runs (60 atoms, 1 k-point): from 27 s to 46 s (both of those: charged cell) on 4 vCPUs (Intel Xeon), summing to 2.4 min.", "Its runs, timed or not, include those on the perfect crystal, and any on an element, but not those behind its hull of competing phases."]}}